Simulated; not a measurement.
{"defect": "one of the stack's own C–C bonds", "passivant": "S", "place": "1.1 Å into the 4H-SiC from interface 1, the Si face, (0001), of 4H-SiC under SiO₂", "stack": "SiO₂ on the polar faces of 4H-SiC (model 4)", "series": ["the passivants of one bond (at C155–C169, one of the stack's own C–C bonds) in a stack of SiO₂ on the polar faces of 4H-SiC (model 4), by the passivant"], "model": "The clean cell has 280 atoms and is 11.1 × 11.1 Å in the plane. It repeats 15 Å of 4H-SiC and 11 Å of amorphous SiO₂, with no vacuum. In the plane the 4H-SiC has r²SCAN's lattice constant (a = 3.078 Å). The film is one small, fully bonded network of about 2.3 g/cm³, which stands in for the glass. Interface 1 has 11 Si–O bonds to the film, with one C adatom on a hollow between three Si (the H3 site) and one C atom on a Si site of the top plane. Interface 2 has six C–Si and three C–O bonds to the film. The cell is one of 48 networks that were annealed by switching bonds under a model of springs, with eight H atoms on chosen sorts of site. The learned potential PET-MAD relaxed the lowest, and r²SCAN chose among eight for a low energy, a clean gap, a small field in the channel and a usual density. The cell was aged until 47 anneals and pushes with PET-MAD proposed nothing that r²SCAN put 0.01 eV lower. r²SCAN then relaxed its atoms and its period. A real interface has many local structures, and this is only one.", "method": "Plane-wave PAW DFT in our DFT code, with waves that fade out about a cutoff of 510 eV and end at 561, the one k-point (¼, ¼, ¼) and 0.01 eV of Gaussian smearing. The meta-GGA r²SCAN and the screened hybrid HSE06 each relaxed all the atoms, at a fixed lattice. The learned potential PET-MAD, which knows no charge, relaxed 44 starts of the bare defect and 73 with the passivant, and proposed their forms. Rough neutral single points, and then the relaxed states' orbitals, suggested which charges could be stable with the Fermi level between about -1.6 and 4.7 eV on HSE06's scale below. No charge past ±4 was tried, nor past ±2 in a cell that differs from the clean one only by an O atom or an added H. r²SCAN relaxed the likeliest forms, and any that were built by rule, with the charge +2, +1, 0, −1 or −2 when bare and +4, +3, +2, +1, 0, −1 or −2 with the passivant. In each charge that the bare defect or the passivated one held, it also relaxed any new form among the lowest two that another learned potential found from those forms and 32 or more distortions. For the bare and the passivated defect that search had two rounds, whose starts and forms are counted together, repeats included. The second had more and other distortions, and handed up to twice as many forms to r²SCAN. HSE06 relaxed the lowest of them, and further starts. Each charge's lowest state was then solved again with a free spin and a search for lower electronic states. A charge counts only if it stays at the defect, and its periodic images are removed by this study's own solution of Komsa and Pasquarello's model for layered dielectrics. The single points are only of the charges that HSE06 holds. So small a cell can't show a shallow level. A layer's band edges are calculated apart, in the same functional on a k-mesh, and lined up by the potential at its inner atoms. They are the bulk material's, and lack a thin layer's confinement, though a monolayer's are those of the lone sheet. A crystal's have r²SCAN's shift from spin–orbit coupling, which nothing else has, and a glass's lie in the tails of its bands. No energy has vibrations or temperature.", "known_errors": "Against 10 measured activation energies of H₂'s reaction with dangling bonds and of the H's loss, with zero-point terms, HSE06 was 0.35 eV off on average (16% of their size). That missed our marks, but beat predicting no change between like cases. The others' mean misses were: HISS 0.36 eV (17%), r²SCAN 0.39 eV (18%). At the Si and Ge of a channel, its barriers counted from H₂ in the gas were on average 0.33 eV too low (21%), and its energies to free an H atom 0.48 eV too high (18%). Some of the measured barriers count from H₂ dissolved in the oxide, which could move that first error by 0.1 eV (6%) either way. Those are all in Si, SiGe, SiC or SiO₂, and no other material's, passivant's or step's energy was checked. r²SCAN's anharmonic X–H stretches were on average 2.6% from 12 measured ones, some of them on free surfaces. That failed our check, as it did no better between like cases than predicting no change. Against 10 measured levels of dangling bonds at Si and SiC under SiO₂, HSE06 was 0.58 eV off on average (28% of the gap). That failed our check, as it did no better between like cases than predicting no change. On Si its +1/0 levels were on average 0.31 eV too low (28%), and its 0/−1 levels 0.13 eV too high (12%). On SiC those of a C adatom over a second-layer C, which may not be the measured centre, were 2.01 eV too high (62%). On the hollow site, which was tried afterwards, its +1/0 level was 0.43 eV too low (13%), and its 0/−1 level 0.92 eV too high (28%). Against 46 measured levels of main-group defects in bulk crystals, placed in the middle of such stacks' channels, HSE06 gave a value for 43, and was 0.13 eV off on average (7% of the gap). That missed our marks, but beat predicting no change between like cases. Against 24 measured levels of transition metals placed likewise, HSE06 was 0.18 eV off on average (13% of the gap). That passed our check. Against 9 measured levels in insulators, which are less surely assigned, HSE06 gave a value for 7, and was 0.54 eV off on average (8% of the insulator's calculated gap), mostly too low. That missed our marks, but beat predicting no change between like cases. Against 36 measured valence offsets at insulators, HSE06 was 0.73 eV off on average (36% of their size), mostly too low. That missed our marks, but beat predicting no change between like cases. HSE06's isotropic hyperfine couplings were a median of 22% from 9 measured ones. That missed our marks, but beat predicting no change between like cases. This stack's HSE06 barrier for holes from 4H-SiC into amorphous SiO₂, at its (0001) face, is 0.30 eV (11%) under the median of 4 laboratories' measurements, which span 1.1 eV. This stack's HSE06 barrier for electrons from the valence edge of 4H-SiC into amorphous SiO₂, at its (0001) face, is 1.05 eV (18%) under one laboratory's measurement. A 4×4 k-mesh moved r²SCAN's formation energies of seven defects by up to 0.03 eV (about 1%) in a stack on Si that is 12 Å wide, and a Si vacancy's by 0.18 eV (about 5%) in one of 11 Å. The search for forms had one round unless the method says two, and it can miss a lower one, above all in a glass. After one round, a harder search put some charge over 0.1 eV lower in r²SCAN in 18 of 70 random defects, by 0.55 eV on average (19% of those formation energies) and up to 1.3. After two, a third round did so in 8 of 50 others, by 0.47 eV on average (23% of those formation energies) and up to 1.0. A state with fewer than two unpaired electrons had our DFT code's light search for lower electronic states, and its standard one lowered none of 180 such states. In 139 defects, VASP's r²SCAN levels on the same structures differed by 0.02 eV on average (0.8% of the first layer's HSE06 gap). In 73 cases drawn at random, a wider search from another seed found a passivated form over 0.1 eV lower in r²SCAN for 21, by up to 3.44 eV (74% of its binding energy). In 69 cases, VASP's r²SCAN binding energy on the same structures differed by 0.03 eV on average (0.5%).", "notes": ["In HSE06's charge +2, +1 and 0 the named bond is still whole, and another has broken.", "At a level outside the gap of 4H-SiC, one of the two charges would in time give its carrier to those bands. It stays at the defect here, since this thin cell's gap is wider or its own atoms hold it.", "Bare: In HSE06's charge +2 and +1 one of the stack's own H atoms has left its bond (C169–H183), which makes another defect. Its energy and levels include that reaction.", "With the passivant: In charge +1 the atoms ended in different forms in HSE06 and r²SCAN, so part of their difference is one of structure.", "With the passivant: In HSE06's charge +2 and 0 one of the stack's own H atoms has left its bond (C169–H183), which makes another defect. Its energy and levels include that reaction."], "conventions": "Edges, levels and orbitals count from each functional's own valence edge of 4H-SiC, where that layer comes nearest to the bare defect. A built-in field makes that edge vary with depth, which moves any energy that changes the charge. A binding energy is what it takes to remove the passivant, and a reaction energy is negative where passivation gives energy off. A solid element has its r²SCAN structure, a dense k-mesh, and no spin unless it's Cr, Mn, Fe, Co or Ni. An energy at an edge or at mid-gap has the Fermi level there in 4H-SiC, and each defect in its lowest held charge. Atoms keep their numbers in the clean stack, added ones follow those, and z runs across the layers. Each near atom is at its periodic image nearest the defect, so a bond may cross the cell's edge. An IAO charge is an atom's charge in our DFT code's intrinsic atomic orbitals.", "band_edges_eV": {"HSE06": {"4H-SiC": {"valence": 0.0, "conduction": 3.13}, "amorphous SiO₂": {"valence": -2.52, "conduction": 4.95}}, "HISS": {"4H-SiC": {"valence": 0.0, "conduction": 3.67}, "amorphous SiO₂": {"valence": -2.87, "conduction": 5.67}}, "TASK": {"4H-SiC": {"valence": 0.0, "conduction": 2.96}, "amorphous SiO₂": {"valence": -2.3, "conduction": 6.19}}, "r²SCAN": {"4H-SiC": {"valence": 0.0, "conduction": 2.6}, "amorphous SiO₂": {"valence": -2.1, "conduction": 4.26}}, "G₀W₀ from HSE06, in the bulk crystal, on HSE06's scale, with no like correction to the defect's levels": {"known_error": "G₀W₀'s edges aren't shown to be better than the hybrids'. It has no vertex terms or vibrations, its gap of Si is 1.41 eV, or 26% over the 1.12 measured at room temperature, and a start from r²SCAN made seven crystals' gaps 6 to 15% narrower.", "4H-SiC": {"valence": -0.68, "conduction": 3.01}}}, "binding_energy_eV": {"against a free S atom": {"with both in charge +2": {"HSE06": 1.59, "HISS": 1.64, "r²SCAN": 1.76}, "with both in charge +1": {"HSE06": 2.43, "HISS": 2.46, "r²SCAN": 2.67}, "with both in charge 0": {"HSE06": 1.42, "HISS": 1.39, "r²SCAN": 1.66}, "with both in charge −1": {"HSE06": 1.48, "HISS": 1.43, "r²SCAN": 1.58}, "with both in charge −2": {"HSE06": 1.64, "HISS": 1.58}, "at the valence edge": {"HSE06": 1.59, "HISS": 1.64, "r²SCAN": 1.66}, "at mid-gap": {"HSE06": 1.42, "HISS": 1.39, "r²SCAN": 1.66}, "at the conduction edge": {"HSE06": 1.42, "HISS": 1.39, "r²SCAN": 1.66}}}, "reaction_energy_at_mid-gap_eV": {"exchanging atoms with orthorhombic S₈": {"HSE06": 1.42, "HISS": 1.3, "r²SCAN": 1.29}, "from H₂S, giving off H₂": {"HSE06": 1.85, "HISS": 1.79, "r²SCAN": 1.57}}, "effect on the gap of 4H-SiC": {"bare, it has a deep level in the gap; with the passivant, it has a deep level in the gap": ["HSE06", "HISS"], "bare, it is neutral across the gap; with the passivant, it is neutral across the gap": ["TASK", "r²SCAN"]}, "lowest_held_charges_as_the_Fermi_level_rises_through_that_gap": {"bare": {"HSE06": ["+2", "0"], "HISS": ["+2", "0"], "TASK": ["0"], "r²SCAN": ["0"]}, "passivated": {"HSE06": ["+2", "0"], "HISS": ["+2", "+1", "0"], "TASK": ["0"], "r²SCAN": ["0"]}}, "charge_transition_levels_eV": {"bare": {"+2/+1, which are never the lowest together in HSE06": {"HSE06": 1.08, "HISS": 1.22, "TASK": 0.76, "r²SCAN": 0.67}, "+2/0": {"HSE06": 0.1, "HISS": 0.29, "TASK": -0.44, "r²SCAN": -0.31}, "+1/0, which are never the lowest together in HSE06": {"HSE06": -0.89, "HISS": -0.63, "TASK": -1.63, "r²SCAN": -1.29}, "0/−1, which are never the lowest together in HSE06": {"HSE06": 4.35, "HISS": 4.68, "TASK": 3.89, "r²SCAN": 3.75}, "0/−2": {"HSE06": 4.03, "HISS": 4.43, "TASK": 3.61}, "−1/−2, which are never the lowest together in HSE06": {"HSE06": 3.71, "HISS": 4.19, "TASK": 3.33}}, "passivated": {"+2/+1, which are never the lowest together in HSE06": {"HSE06": 0.23, "HISS": 0.41, "TASK": -0.07, "r²SCAN": -0.24}, "+2/0": {"HSE06": 0.18, "HISS": 0.42, "TASK": -0.25, "r²SCAN": -0.26}, "+1/0, which are never the lowest together in HSE06": {"HSE06": 0.13, "HISS": 0.43, "TASK": -0.42, "r²SCAN": -0.28}, "0/−1, which are never the lowest together in HSE06": {"HSE06": 4.29, "HISS": 4.64, "TASK": 4.19, "r²SCAN": 3.83}, "0/−2": {"HSE06": 3.92, "HISS": 4.34, "TASK": 3.65, "r²SCAN": 3.46}, "−1/−2, which are never the lowest together in HSE06": {"HSE06": 3.56, "HISS": 4.04, "TASK": 3.1, "r²SCAN": 3.1}}}, "agreement_of_the_functionals": {"spread_of_the_binding_energy_at_mid-gap": "0.27 eV, or 19% of HSE06's binding energy", "all_give_the_reaction_with_the_elements_one_sign": true}, "bare_at_mid-gap_in_HSE06": [{"charge": "0", "net_spin_moment_mu_B": 0, "atoms": [{"atom": "C155", "bonds_angstrom": {"C169": 1.641, "Si173": 1.91, "Si140": 1.923, "Si172": 1.94}, "bond_angles_degrees": [103.2, 105.0, 106.6, 109.7, 115.0, 116.3], "iao_charge": -0.79, "iao_charge_in_the_clean_stack": -0.79}, {"atom": "C169", "bonds_angstrom": {"H183": 1.092, "C152": 1.638, "C153": 1.638, "C155": 1.641}, "bond_angles_degrees": [105.1, 105.3, 105.5, 113.0, 113.3, 113.6], "iao_charge": -0.1, "iao_charge_in_the_clean_stack": -0.1}], "distances_across_the_defect_angstrom": {"C155–C169": 1.64}, "largest_move_of_a_host_atom_angstrom": {"within 5 Å": 0.0, "beyond": 0.01}, "included_correction_for_periodic_images_eV": 0.0}], "passivated_in_HSE06": [{"charge": "+2", "net_spin_moment_mu_B": 0, "atoms": [{"atom": "S281", "bonds_angstrom": {"C169": 1.728, "C152": 1.867}, "bond_angles_degrees": [86.1], "iao_charge": 0.27}, {"atom": "C155", "bonds_angstrom": {"C169": 1.466, "Si173": 1.909, "Si140": 1.939, "Si172": 2.014}, "bond_angles_degrees": [104.6, 105.8, 106.0, 107.5, 111.2, 120.6], "iao_charge": -0.76, "iao_charge_in_the_clean_stack": -0.79}, {"atom": "C169", "bonds_angstrom": {"C155": 1.466, "C153": 1.467, "S281": 1.728}, "bond_angles_degrees": [110.8, 116.1, 133.0], "iao_charge": 0.1, "iao_charge_in_the_clean_stack": -0.1}, {"atom": "C152", "bonds_angstrom": {"Si166": 1.836, "S281": 1.867, "Si177": 1.873, "Si137": 2.035}, "bond_angles_degrees": [92.5, 102.0, 102.6, 107.8, 119.2, 134.5], "iao_charge": -0.88, "iao_charge_in_the_clean_stack": -0.79}, {"atom": "H183", "bonds_angstrom": {"O264": 0.967}, "iao_charge": 0.45, "iao_charge_in_the_clean_stack": 0.19}], "distances_across_the_defect_angstrom": {"C155–C169": 1.47}, "new_bonds_angstrom": {"C152–S281": 1.87, "C169–S281": 1.73, "H183–O264": 0.97}, "broken_bonds_angstrom": {"C152–C169": 2.46, "C169–H183": 4.48}, "largest_move_of_a_host_atom_angstrom": {"within 5 Å": 3.54, "beyond": 0.13}, "localised_orbitals": [{"eV": 1.35, "spin": "both", "filling": 0.0, "share_on_the_near_atoms": 0.84, "largest_shares": {"C169": 0.39, "C152": 0.08, "C153": 0.07, "C155": 0.07}}], "included_correction_for_periodic_images_eV": 0.42}, {"charge": "+1", "net_spin_moment_mu_B": 1, "atoms": [{"atom": "S281", "bonds_angstrom": {"C153": 1.715, "C169": 1.721}, "bond_angles_degrees": [107.6], "iao_charge": 0.7}, {"atom": "C155", "bonds_angstrom": {"C169": 1.589, "Si172": 1.895, "Si140": 1.918, "Si173": 1.937}, "bond_angles_degrees": [95.4, 102.9, 110.1, 112.1, 115.9, 120.6], "iao_charge": -0.81, "iao_charge_in_the_clean_stack": -0.79}, {"atom": "C169", "bonds_angstrom": {"H183": 1.1, "C152": 1.583, "C155": 1.589, "S281": 1.721}, "bond_angles_degrees": [96.9, 105.4, 105.9, 107.4, 108.9, 127.9], "iao_charge": -0.24, "iao_charge_in_the_clean_stack": -0.1}, {"atom": "C153", "bonds_angstrom": {"S281": 1.715, "Si170": 1.906, "Si167": 1.925, "Si138": 1.965}, "bond_angles_degrees": [95.1, 95.2, 107.3, 110.7, 114.7, 133.3], "iao_charge": -0.94, "iao_charge_in_the_clean_stack": -0.8}], "distances_across_the_defect_angstrom": {"C155–C169": 1.59}, "new_bonds_angstrom": {"C153–S281": 1.71, "C169–S281": 1.72}, "broken_bonds_angstrom": {"C153–C169": 2.77}, "largest_move_of_a_host_atom_angstrom": {"within 5 Å": 1.33, "beyond": 0.07}, "hirshfeld_spins": {"S281": 0.48, "C153": 0.12}, "hyperfine_couplings_MHz": [{"atom": "S281", "isotope": "S-33", "isotropic": 29.3, "principal_values": [-36.7, -32.1, 156.7]}, {"atom": "Si170", "isotope": "Si-29", "isotropic": -33.1, "principal_values": [-44.8, -27.3, -27.2]}, {"atom": "Si167", "isotope": "Si-29", "isotropic": -27.4, "principal_values": [-39.9, -21.3, -21.1]}, {"atom": "C153", "isotope": "C-13", "isotropic": 5.9, "principal_values": [-10.6, -8.5, 36.7]}], "localised_orbitals": [{"eV": 0.45, "spin": "down", "filling": 0.0, "share_on_the_near_atoms": 0.84, "largest_shares": {"S281": 0.46, "C153": 0.12}}], "included_correction_for_periodic_images_eV": 0.09}, {"charge": "0", "net_spin_moment_mu_B": 0, "atoms": [{"atom": "S281", "bonds_angstrom": {"H183": 1.33, "C169": 1.805}, "bond_angles_degrees": [95.7], "iao_charge": 0.02}, {"atom": "C155", "bonds_angstrom": {"C169": 1.648, "Si173": 1.923, "Si140": 1.923, "Si172": 1.95}, "bond_angles_degrees": [102.9, 104.5, 107.5, 109.7, 114.9, 116.4], "iao_charge": -0.79, "iao_charge_in_the_clean_stack": -0.79}, {"atom": "C169", "bonds_angstrom": {"C152": 1.64, "C155": 1.648, "C153": 1.648, "S281": 1.805}, "bond_angles_degrees": [99.0, 105.5, 111.0, 112.6, 113.0, 114.5], "iao_charge": 0.0, "iao_charge_in_the_clean_stack": -0.1}, {"atom": "H183", "bonds_angstrom": {"S281": 1.33}, "iao_charge": 0.1, "iao_charge_in_the_clean_stack": 0.19}], "distances_across_the_defect_angstrom": {"C155–C169": 1.65}, "new_bonds_angstrom": {"C169–S281": 1.81, "H183–S281": 1.33}, "broken_bonds_angstrom": {"C169–H183": 2.35}, "largest_move_of_a_host_atom_angstrom": {"within 5 Å": 1.47, "beyond": 0.12}, "localised_orbitals": [{"eV": -0.07, "spin": "both", "filling": 1.0, "share_on_the_near_atoms": 0.86, "largest_shares": {"S281": 0.58}}], "included_correction_for_periodic_images_eV": 0.0, "near_atoms_angstrom": {"C169": [-0.52, -0.08, -0.46], "C155": [1.01, 0.38, -0.87], "S281": [-0.49, -0.3, 1.33], "H183": [0.15, 0.84, 1.59], "C152": [-0.91, -1.61, -0.9], "C153": [-1.66, 1.02, -0.9], "Si172": [2.43, -0.76, -0.19], "Si173": [1.53, 2.16, -0.36], "O233": [1.4, 2.32, 1.28], "Si177": [0.31, -2.99, -0.26], "Si140": [1.17, 0.43, -2.79], "O234": [2.7, -0.65, 1.43], "Si170": [-1.36, 2.83, -0.35], "Si137": [-0.94, -1.76, -2.81], "Si166": [-2.65, -2.21, -0.38], "C124": [-0.51, -0.06, -3.46], "Si138": [-1.78, 1.15, -2.81], "Si167": [-3.46, 0.65, -0.27], "O246": [0.35, -3.24, 1.36], "O280": [1.37, 0.34, 3.48], "O264": [-2.87, -2.21, 1.26]}}, {"charge": "−1", "net_spin_moment_mu_B": 1, "atoms": [{"atom": "S281", "bonds_angstrom": {"C169": 1.755}, "iao_charge": -0.09}, {"atom": "C155", "bonds_angstrom": {"Si173": 1.795, "Si172": 1.814, "Si140": 1.82}, "bond_angles_degrees": [112.4, 117.1, 117.6], "iao_charge": -1.08, "iao_charge_in_the_clean_stack": -0.79}, {"atom": "C169", "bonds_angstrom": {"H183": 1.086, "C152": 1.587, "C153": 1.61, "S281": 1.755}, "bond_angles_degrees": [93.2, 101.4, 102.7, 111.1, 116.8, 124.3], "iao_charge": -0.2, "iao_charge_in_the_clean_stack": -0.1}], "distances_across_the_defect_angstrom": {"C155–C169": 2.86}, "new_bonds_angstrom": {"C169–S281": 1.75}, "broken_bonds_angstrom": {"C155–C169": 2.86}, "largest_move_of_a_host_atom_angstrom": {"within 5 Å": 1.43, "beyond": 0.15}, "hirshfeld_spins": {"S281": 0.41, "C155": 0.25, "Si140": 0.07}, "hyperfine_couplings_MHz": [{"atom": "C155", "isotope": "C-13", "isotropic": 158.6, "principal_values": [131.2, 131.5, 213.0]}, {"atom": "S281", "isotope": "S-33", "isotropic": 54.2, "principal_values": [6.2, 7.6, 148.7]}, {"atom": "C169", "isotope": "C-13", "isotropic": 28.2, "principal_values": [27.0, 27.9, 29.8]}, {"atom": "Si140", "isotope": "Si-29", "isotropic": -9.7, "principal_values": [-21.6, -4.5, -2.9]}], "localised_orbitals": [{"eV": 0.65, "spin": "down", "filling": 1.0, "share_on_the_near_atoms": 0.8, "largest_shares": {"C155": 0.27, "S281": 0.18, "C160": 0.08, "C161": 0.05}}, {"eV": 0.77, "spin": "up", "filling": 1.0, "share_on_the_near_atoms": 0.87, "largest_shares": {"S281": 0.6}}, {"eV": 0.93, "spin": "down", "filling": 1.0, "share_on_the_near_atoms": 0.87, "largest_shares": {"S281": 0.61}}, {"eV": 2.58, "spin": "up", "filling": 1.0, "share_on_the_near_atoms": 0.87, "largest_shares": {"S281": 0.36, "C155": 0.29}}], "included_correction_for_periodic_images_eV": 0.13}, {"charge": "−2", "net_spin_moment_mu_B": 0, "atoms": [{"atom": "S281", "bonds_angstrom": {"C169": 1.792, "Si172": 2.537}, "bond_angles_degrees": [106.8], "iao_charge": -0.32}, {"atom": "C155", "bonds_angstrom": {"Si140": 1.737, "Si173": 1.755, "Si172": 1.8}, "bond_angles_degrees": [115.6, 117.0, 122.8], "iao_charge": -1.25, "iao_charge_in_the_clean_stack": -0.79}, {"atom": "C169", "bonds_angstrom": {"H183": 1.082, "C152": 1.58, "C153": 1.641, "S281": 1.792}, "bond_angles_degrees": [91.6, 98.7, 103.3, 105.9, 121.6, 126.9], "iao_charge": -0.19, "iao_charge_in_the_clean_stack": -0.1}], "distances_across_the_defect_angstrom": {"C155–C169": 2.96}, "new_bonds_angstrom": {"C169–S281": 1.79, "Si172–S281": 2.54}, "broken_bonds_angstrom": {"C155–C169": 2.96}, "largest_move_of_a_host_atom_angstrom": {"within 5 Å": 1.44, "beyond": 0.22}, "localised_orbitals": [{"eV": 1.46, "spin": "both", "filling": 1.0, "share_on_the_near_atoms": 0.82, "largest_shares": {"S281": 0.33, "C155": 0.16, "C160": 0.09, "Si172": 0.06}}, {"eV": 1.66, "spin": "both", "filling": 1.0, "share_on_the_near_atoms": 0.86, "largest_shares": {"S281": 0.54}}, {"eV": 2.98, "spin": "both", "filling": 1.0, "share_on_the_near_atoms": 0.84, "largest_shares": {"C155": 0.34, "S281": 0.27, "Si140": 0.05}}], "included_correction_for_periodic_images_eV": 0.48}], "higher_forms_with_the_passivant": {"charge +2": {"HSE06": [{"eV_higher": 0.23, "net_spin_moment_mu_B": 0, "new_bonds_angstrom": {"C152–S281": 1.83, "C169–S281": 1.74, "H183–S281": 1.37}, "broken_bonds_angstrom": {"C152–C169": 2.5, "C169–H183": 2.38}}], "r²SCAN": [{"eV_higher": 0.12, "net_spin_moment_mu_B": 0, "new_bonds_angstrom": {"C152–S281": 1.86, "C169–S281": 1.75, "H183–S281": 1.38}, "broken_bonds_angstrom": {"C152–C169": 2.5, "C169–H183": 2.38}}, {"eV_higher": 0.19, "net_spin_moment_mu_B": 0, "new_bonds_angstrom": {"C152–S281": 1.8, "C155–S281": 1.79, "C169–S281": 1.72}, "broken_bonds_angstrom": {"C152–C169": 2.73, "C155–C169": 2.74}}]}, "charge +1": {"HSE06": [{"eV_higher": 0.25, "net_spin_moment_mu_B": 1, "new_bonds_angstrom": {"C169–S281": 1.8, "H183–S281": 1.36}, "broken_bonds_angstrom": {"C169–H183": 2.37}}, {"eV_higher": 0.29, "net_spin_moment_mu_B": 1, "new_bonds_angstrom": {"C169–S281": 1.81, "H183–S281": 1.37}, "broken_bonds_angstrom": {"C169–H183": 2.42}}], "r²SCAN": [{"eV_higher": 0.05, "net_spin_moment_mu_B": 1, "new_bonds_angstrom": {"C153–S281": 1.73, "C169–S281": 1.73}, "broken_bonds_angstrom": {"C153–C169": 2.78}}, {"eV_higher": 0.09, "net_spin_moment_mu_B": 1, "new_bonds_angstrom": {"C152–S281": 1.81, "C155–S281": 1.81, "C169–S281": 1.67}, "broken_bonds_angstrom": {"C152–C169": 2.76, "C155–C169": 2.76}}, {"eV_higher": 0.18, "net_spin_moment_mu_B": 1, "new_bonds_angstrom": {"C155–S281": 1.73, "C169–S281": 1.72}, "broken_bonds_angstrom": {"C155–C169": 2.75}}, {"eV_higher": 0.83, "net_spin_moment_mu_B": 1, "new_bonds_angstrom": {"C152–S281": 1.87, "C169–S281": 1.7, "H183–O264": 0.97}, "broken_bonds_angstrom": {"C152–C169": 2.61, "C169–H183": 4.37}}]}, "charge 0": {"HSE06": [{"eV_higher": 0.19, "net_spin_moment_mu_B": 0, "new_bonds_angstrom": {"C153–S281": 1.8, "C169–S281": 1.73}, "broken_bonds_angstrom": {"C153–C169": 2.8}}], "r²SCAN": [{"eV_higher": 0.09, "net_spin_moment_mu_B": 0, "new_bonds_angstrom": {"C169–S281": 1.82, "H183–S281": 1.34}, "broken_bonds_angstrom": {"C169–H183": 2.42}}, {"eV_higher": 0.15, "net_spin_moment_mu_B": 0, "new_bonds_angstrom": {"C169–S281": 1.82, "H183–S281": 1.34}, "broken_bonds_angstrom": {"C169–H183": 2.41}}, {"eV_higher": 0.23, "net_spin_moment_mu_B": 0, "new_bonds_angstrom": {"C152–S281": 1.82, "C169–S281": 1.74}, "broken_bonds_angstrom": {"C152–C169": 2.75}}, {"eV_higher": 0.43, "net_spin_moment_mu_B": 0, "new_bonds_angstrom": {"C155–S281": 1.81, "C169–S281": 1.73}, "broken_bonds_angstrom": {"C155–C169": 2.76}}, {"eV_higher": 1.56, "net_spin_moment_mu_B": 0, "new_bonds_angstrom": {"C152–S281": 1.88, "C155–S281": 1.82, "C169–S281": 1.62}, "broken_bonds_angstrom": {"C152–C169": 2.91, "C155–C169": 2.72}}]}, "charge −1": {"HSE06": [{"eV_higher": 0.25, "net_spin_moment_mu_B": 1, "new_bonds_angstrom": {"H183–S281": 1.33, "Si190–S281": 2.31}, "broken_bonds_angstrom": {"C169–H183": 3.6}}], "r²SCAN": [{"eV_higher": 0.05, "net_spin_moment_mu_B": 1, "new_bonds_angstrom": {"H183–S281": 1.33, "Si190–S281": 2.32}, "broken_bonds_angstrom": {"C169–H183": 3.51}}]}, "charge −2": {"HSE06": [{"eV_higher": 0.33, "net_spin_moment_mu_B": 0, "new_bonds_angstrom": {"H183–S281": 1.33, "Si190–S281": 2.27}, "broken_bonds_angstrom": {"C169–H183": 3.68}}], "r²SCAN": [{"eV_higher": 0.1, "net_spin_moment_mu_B": 0, "new_bonds_angstrom": {"H183–S281": 1.33, "Si190–S281": 2.27}, "broken_bonds_angstrom": {"C169–H183": 3.55}}]}}, "charges_tried_and_not_held_with_the_passivant": {"r²SCAN": {"+4": "a hole lay in the stack's own filled states, wholly or in part", "+3": "a hole lay in the stack's own filled states, wholly or in part"}}, "run_times": ["r²SCAN relaxation in our DFT code, 21 runs (280 atoms): 35 to 249 s each on 16 vCPUs (AMD EPYC).", "search of the defect's forms with the learned potential PET-MAD, 4 runs (280 to 281 atoms): 317 to 764 s each on 16 vCPUs (AMD EPYC, Intel Xeon).", "r²SCAN single point with a search for lower states in our DFT code, 5 runs (280 atoms): 101 to 186 s each on 16 vCPUs (AMD EPYC).", "r²SCAN rough single points on the proposed forms in our DFT code, 7 runs (280 to 281 atoms): 29 to 110 s each on 16 vCPUs (AMD EPYC, AMD EPYC 9755, Intel Xeon, Intel Xeon 6975P-C).", "relaxations with a learned potential, and not DFT, 16 runs (280 to 281 atoms): 5 to 15 s each on one shared H100.", "HSE06 relaxation in our DFT code, 4 runs (280 atoms): 175 to 605 s each on 16 vCPUs (AMD EPYC).", "HSE06 single point with a search for lower states in our DFT code, 6 runs (280 atoms): 29 to 34 s each on one H200.", "HSE06 relaxation in our DFT code (280 atoms): 17 s on one H200.", "HSE06 relaxation in our DFT code, 12 runs (280 to 281 atoms): 15 to 62 s each on one H100.", "HISS single point with a search for lower states in our DFT code, 6 runs (280 to 281 atoms): 48 to 67 s each on one H100.", "HISS single point with a search for lower states in our DFT code, 5 runs (280 atoms): 44 to 52 s each on one H200.", "TASK single point with a search for lower states in our DFT code, 6 runs (280 atoms): 90 to 256 s each on 16 vCPUs (AMD EPYC).", "r²SCAN relaxation in our DFT code, 57 runs (281 atoms): 11 to 32 s each on one H100.", "r²SCAN single point with a search for lower states in our DFT code, 9 runs (281 atoms): 11 to 23 s each on one H100.", "HSE06 single point with a search for lower states in our DFT code, 5 runs (281 atoms): 31 to 56 s each on one H100.", "TASK single point with a search for lower states in our DFT code, 5 runs (281 atoms): 12 to 18 s each on one H100."]}